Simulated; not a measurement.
{"formula": "Ag5Br5F2", "space_group": "C2/m", "property": "orbital make-up of the electronic states", "method": {"name": "r²SCAN, with Löwdin's projections of the states", "program": "our DFT code", "known_error": "In our tests on 61 crystals, our DFT code and VASP agreed within 0.05 eV on a centre and 1 point on a share nine times in ten, but another choice of orbitals often changes a share by 10 to 60% of itself, and typically moves a centre by 0.1 eV, or by 0.3 for an early metal's d and 0.7 for a metal's p."}, "notes": ["Our DFT code projects the states on free atoms' orbitals, made orthogonal by Löwdin's method, and our own script averages over energy, so counts and shares are approximate.", "A shell's centre is the mean energy of the middle 80% of its filled states, over all its element's atoms, and its marks are the means around their 10% and 90% points. Its count includes its share of the bonds, so a formally empty shell has one too.", "What a shell has below the lowest energy that is counted, as in the 2s bands of N, O and F, is left out, so its count can be short.", "Energies are from the Fermi level, and states are counted down to −12 eV. A shell may have gaps between its marks, so its centre is a mean and needn't be a level. Weight in a distant band can pull a mark far out, and the centre too.", "Densities of states are of both spins, and are converged to about 5%, except beside narrow peaks and in dips. Those at the Fermi level are averaged over about 0.1 eV, so beside a steep edge they take in its tail.", "The rest of the states lies in shells that aren't named, such as most elements' outer s, or in no orbital, as between the atoms. Most metals' empty p shells aren't projected on, so their neighbours' counts and shares take in part of that weight.", "These states are calculated without spin–orbit coupling, which would split Br 4p.", "The remaining notes are on the crystal's structure and ground state.", "Without a U, r²SCAN can turn an insulating oxide or halide with moments into a metal.", "r²SCAN can give a metal moments that are too large, or that the real one lacks, and can choose the wrong order."], "values": {"filled_shells": {"Ag 4d": {"electrons_per_atom": 9.8, "centre_eV": -2.63, "lower_mark_eV": -4.4, "upper_mark_eV": -1.1}, "Br 4p": {"electrons_per_atom": 5.4, "centre_eV": -2.86, "lower_mark_eV": -4.8, "upper_mark_eV": -0.7}, "F 2p": {"electrons_per_atom": 5.7, "centre_eV": -3.39, "lower_mark_eV": -4.6, "upper_mark_eV": -1.0}}, "states_at_the_fermi_level_per_eV_per_atom": 0.34, "mean_states_per_eV_per_atom_in_ranges_from_the_fermi_level": {"−1.5 to 0 eV": 0.91, "−0.3 to 0 eV": 0.46, "0 to 0.3 eV": 0.49, "0 to 1.5 eV": 0.11}, "shares_at_the_fermi_level_percent": {"Br 4p": 51, "Ag 4d": 41, "F 2p": 6, "the rest": 2}, "states_at_the_fermi_level_per_eV_per_atom_of_its_element": {"Ag 4d": 0.34, "Br 4p": 0.42, "F 2p": 0.12}}, "structure": {"cell": {"a": 13.218, "b": 3.8, "c": 10.949, "beta": 91.99}, "sites": [["Ag", "2a", 0, 0, 0], ["Ag", "4i", 0.1204, 0, 0.3888], ["Ag", "4i", 0.3932, 0, 0.2551], ["Br", "2d", 0, 0.5, 0.5], ["Br", "4i", 0.2435, 0, 0.6653], ["Br", "4i", 0.3627, 0, -0.0013], ["F", "4i", 0.007, 0, 0.7665]], "relaxed_in": "r²SCAN", "starting_structure": "a calculated one from the Alexandria database"}, "ground_state": {"method": "r²SCAN", "program": "our DFT code", "energy_above_hull_meV_per_atom": 7, "magnetic_order": "antiferromagnetic"}, "notes_on_the_results": {"notes": ["Within 1.5 eV of the Fermi level the density of states, per eV and atom and averaged over about 0.1 eV, is highest (1.30) at the lower end of that range. Within 1.5 eV of the Fermi level it is lowest (0.000) at +1.35 eV."]}, "run_times": {"this_property": ["Our DFT code, r²SCAN single point with density of states (24 atoms, 108 k-points, 510-point k-mesh for the density of states, spin-polarised): 3.2 min on 16 vCPUs (Intel Xeon)."]}}